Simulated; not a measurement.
{"formula": "La2Pt3AuZn4", "space_group": "P-4m2", "property": "plasma frequency and Fermi velocity", "method": {"name": "r²SCAN", "program": "The DFT code and BoltzTraP2 26.3.1", "known_error": "In our tests on 28 metals, its plasma frequencies missed the measured ones by 13% in the median and were mostly too high, most of all in the magnets Fe and FeSn, at 1.7 and 2.6 times the measured."}, "notes": ["BoltzTraP2 interpolated the bands from 115 irreducible k-points. The sums over the Fermi surface are at 300 K, without spin–orbit coupling. The plasma frequency is Drude's, unscreened. All electrons are taken to have one mean free path λ, which isn't calculated. Correlations that make electrons heavier are left out."], "structure": {"cell": {"a": 4.29, "c": 10.639}, "sites": [["La", "2g", 0, 0.5, 0.2504], ["Pt", "1a", 0, 0, 0], ["Pt", "2g", 0, 0.5, 0.6337], ["Au", "1b", 0.5, 0.5, 0], ["Zn", "1c", 0.5, 0.5, 0.5], ["Zn", "1d", 0, 0, 0.5], ["Zn", "2g", 0, 0.5, 0.869]], "relaxed_in": "r²SCAN", "starting_structure": "a calculated one from the Alexandria database"}, "values": {"plasma_frequency_eV": 4.58, "rms_fermi_velocity_1e5_m_per_s": 5.59, "resistivity_times_mean_free_path_1e-16_ohm_m2": 13.7, "lowest_plasma_frequency_eV": 3.52, "highest_plasma_frequency_eV": 5.02, "resistivity_times_mean_free_path_along_best_axis_1e-16_ohm_m2": 11.0, "resistivity_times_mean_free_path_along_worst_axis_1e-16_ohm_m2": 26.5}, "ground_state": {"method": "r²SCAN", "program": "dft", "energy_above_hull_meV_per_atom": 38, "magnetic_order": "none"}, "notes_on_the_results": {"notes": ["The plasma frequency is 5.02 eV in the ab plane and 3.52 along c, with a root mean square of 4.58. On their own k-mesh, these sums have 0.50 states per eV and atom at the Fermi level.", "The resistivity times λ is 11.0 × 10⁻¹⁶ Ω m² in the ab plane and 26.5 along c, with a harmonic mean of 13.7."]}, "run_times": {"this_property": ["r²SCAN single point with band energies (10 atoms, 256 k-points, bands at 50 k-points): 38 s on 4 vCPUs (AMD EPYC).", "r²SCAN single point with band energies, 2 runs (10 atoms, 256 k-points): 13 s (bands at 115 k-points) and 33 s (bands at 320 k-points) on 16 vCPUs (AMD EPYC).", "BoltzTraP2, band interpolation and Boltzmann transport, 2 runs (10 atoms, 10 bands): 5 s (50 irreducible k-points) and 5 s (115 irreducible k-points) on 4 vCPUs (AMD EPYC).", "Together these used 15 vCPU-minutes."]}}